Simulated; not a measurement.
{"formula": "TbPO4", "space_group": "I4_1/amd", "property": "the electronic and static permittivities, Born charges and optical vibrations at Γ", "method": {"name": "the dielectric response, starting from the crystal as relaxed in r²SCAN+D3", "program": "our DFT code", "run_in": "r²SCAN+D3", "as_run": ["Our DFT code calculated the response to a field and the vibrations at Γ by perturbation theory in r²SCAN+D3, for the relaxed crystal."], "by_quantity": ["birefringence: r²SCAN+D3, of the electrons alone, at long wavelengths; in size", "refractive index: r²SCAN+D3, of the electrons alone, at long wavelengths"], "in_general": "Perturbation theory gives the electronic permittivity and, except in most magnets, the Born charges. Where it can't take the ground state's functional, another stands in. Harmonic vibrations give the ions' part. Against measurements, r²SCAN's electronic permittivity was typically 5% off (HSE06's 2%), at worst 31% high or 66% low, and the top frequency 3%. Across 120 crystals, r²SCAN's static permittivity was typically 4% off below 20, and 21% above. Our DFT code gives the electrons' response and force constants. A repeat uses VASP. Our own scripts take slopes where runs give only forces or Berry phases, impose symmetry and sum rules, find the modes, and apply Gonze and Lee's formulas.", "caveats": ["Our PAW files hold the 4f electrons of Tb in the core, as those of a trivalent ion, so its 4f moments and levels are left out unless a method treats that shell by name."]}, "notes": ["Our DFT code calculated the response to a field and the vibrations at Γ by perturbation theory in r²SCAN+D3, for the relaxed crystal."], "structure": {"origin_choice": 2, "cell": {"a": 6.901, "c": 6.034}, "sites": [["Tb", "4a", 0, 0.75, 0.125], ["P", "4b", 0, 0.25, 0.375], ["O", "16h", 0, 0.0752, 0.2164]], "relaxed_in": "r²SCAN+D3", "starting_structure": "a measured one from the Crystallography Open Database"}, "values": {"electronic_permittivity": 3.14, "static_permittivity": 8.3, "refractive_index": 1.772, "birefringence": 0.099, "lowest_optical_vibration_at_Γ_in_cm⁻¹": 110, "highest_vibration_at_Γ_without_the_longitudinal_shift_in_cm⁻¹": 1062, "highest_vibration_at_Γ_with_the_longitudinal_shift_in_cm⁻¹": 1189}, "notes_on_the_results": {"notes": ["Electronic permittivity ε∞, with the ions held: 3.02 in the plane of a and b and 3.38 along c, with a mean of 3.14. Well below the gap and above the vibrations, the mean gives a refractive index of 1.772, and the birefringence is 0.099, with the higher index for a field along c.", "Born charges in e, as means over directions: Tb +3.96, P +3.76 (principal values +3.41, +3.41 and +4.44), O −1.93 (principal values −2.94, −1.81 and −1.04).", "Static permittivity, with the ions free and the cell held: 7.98 in the plane of a and b and 9.02 along c, with a mean of 8.32. Of the 5.18 that the ions add to the mean, 2.43 comes from the vibration at 203 cm⁻¹ (kinetic energy 50% O, 35% Tb and 16% P), 1.49 from that at 276 cm⁻¹ (54% O, 36% Tb and 10% P) and 0.52 from that at 995 cm⁻¹ (59% O and 41% P). The polar vibrations' mean frequency, weighted by what each adds and taken over inverse squares, is 251 cm⁻¹.", "Optical vibrations at Γ, without the longitudinal shift, run from 110 to 1062 cm⁻¹, and number 33. The lowest one's kinetic energy is 100% O, and the highest one's 60% O and 40% P. With the field that a long polar wave brings, the highest frequency in any direction is 1189 cm⁻¹, and that vibration's kinetic energy is 53% O and 47% P."]}, "run_times": {"this_calculation": ["Our DFT code, r²SCAN+D3 DFPT Γ-point phonons, permittivity and Born charges with their ground state (12 atoms, 4×4×4 k-mesh): 2.2 min on 16 vCPUs (AMD EPYC)."]}}